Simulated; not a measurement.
{"formula": "NbPd6In", "space_group": "P4/mmm", "property": "orbital make-up of the electronic states", "method": {"name": "r²SCAN, with Löwdin's projections of the states", "program": "our DFT code", "known_error": "In our tests on 61 crystals, our DFT code and VASP agreed within 0.05 eV on a centre and 1 point on a share nine times in ten, but another choice of orbitals often changes a share by 10 to 60% of itself, and typically moves a centre by 0.1 eV, or by 0.3 for an early metal's d and 0.7 for a metal's p."}, "notes": ["Our DFT code projects the states on free atoms' orbitals, made orthogonal by Löwdin's method, and our own script averages over energy, so counts and shares are approximate.", "A shell's centre is the mean energy of the middle 80% of its filled states, over all its element's atoms, and its marks are the means around their 10% and 90% points. Its count includes its share of the bonds, so a formally empty shell has one too.", "Energies are from the Fermi level, and states are counted down to −12 eV, or −17 for Nb 4d, In 5s and In 5p. A shell may have gaps between its marks, so its centre is a mean and needn't be a level. Weight in a distant band can pull a mark far out, and the centre too.", "Densities of states are of both spins, and are converged to about 5%, except beside narrow peaks and in dips. Those at the Fermi level are averaged over about 0.1 eV, so beside a steep edge they take in its tail.", "The rest of the states lies in shells that aren't named, such as most elements' outer s, or in no orbital, as between the atoms. Most metals' empty p shells aren't projected on, so their neighbours' counts and shares take in part of that weight.", "These states are calculated without spin–orbit coupling, which would split In 5p."], "values": {"filled_shells": {"Nb 4d": {"electrons_per_atom": 3.9, "centre_eV": -3.6, "lower_mark_eV": -5.7, "upper_mark_eV": -1.0}, "Pd 4d": {"electrons_per_atom": 9.3, "centre_eV": -3.41, "lower_mark_eV": -5.3, "upper_mark_eV": -1.5}, "In 5s": {"electrons_per_atom": 1.2, "centre_eV": -6.14, "lower_mark_eV": -8.4, "upper_mark_eV": -1.4}, "In 5p": {"electrons_per_atom": 1.9, "centre_eV": -4.05, "lower_mark_eV": -6.2, "upper_mark_eV": -1.1}}, "states_at_the_fermi_level_per_eV_per_atom": 0.16, "mean_states_per_eV_per_atom_in_ranges_from_the_fermi_level": {"−1.5 to 0 eV": 0.58, "−0.3 to 0 eV": 0.16, "0 to 0.3 eV": 0.42, "0 to 1.5 eV": 0.77}, "shares_at_the_fermi_level_percent": {"Pd 4d": 32, "Nb 4d": 28, "In 5p": 25, "In 5s": 1, "the rest": 14}, "states_at_the_fermi_level_per_eV_per_atom_of_its_element": {"Nb 4d": 0.36, "Pd 4d": 0.067, "In 5s": 0.018, "In 5p": 0.32}}, "structure": {"cell": {"a": 3.962, "c": 7.949}, "sites": [["Nb", "1a", 0, 0, 0], ["Pd", "1c", 0.5, 0.5, 0], ["Pd", "1d", 0.5, 0.5, 0.5], ["Pd", "4i", 0, 0.5, 0.2392], ["In", "1b", 0, 0, 0.5]], "relaxed_in": "r²SCAN", "starting_structure": "a calculated one from the Open Quantum Materials Database"}, "ground_state": {"method": "r²SCAN", "program": "our DFT code", "energy_above_hull_meV_per_atom": 0, "magnetic_order": "none"}, "notes_on_the_results": {"notes": ["Within 1.5 eV of the Fermi level the density of states, per eV and atom and averaged over about 0.1 eV, is highest (1.12) at −1.10 eV. Within 1.5 eV of the Fermi level it is lowest (0.14) at −0.05 eV."]}, "run_times": {"this_property": ["Our DFT code, r²SCAN single point with density of states (8 atoms, 405 k-points, 2,601-point k-mesh for the density of states): 13 s on 16 vCPUs (AMD EPYC)."]}}